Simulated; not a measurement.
{"material": "amorphous Nb₀.₆Hf₀.₄O₁.₆₇N₀.₄₂ on InGaAs₂", "family": "amorphous insulators on silicon, germanium and other cubic channels", "design": {"channel": "InGaAs2", "host": "Nb", "guest": "Hf", "share": 0.4, "nitrogen": 0.2}, "what": "one cell of amorphous Nb₀.₆Hf₀.₄O₁.₆₇N₀.₄₂", "formula": "Hf13Nb20N14O55", "method": "Quenched from the melt with the learned potential PET-MAD, which also gave the vibrations, and relaxed with its cell in r²SCAN (our DFT code). The gap with vibrations is from one snapshot, so its difference from the gap at rest is noisy. A gap is at Γ. It passes over one filled level for every 20 anions, and up to as many empty ones that are spread over fewer than ten atoms. The optical permittivity is from r²SCAN in VASP.", "check_against_measurements": {"summary": "This method failed its check, against internal photoemission from one group on 12 channels and photoemission from seven groups on silicon. Between channels, a change in the insulator's conduction edge over the channel's valence edge was 0.68 eV off (root mean square), where 0.5 was allowed and predicting no change gives 0.70. A change of insulator was 0.69 eV off for electrons, against 0.64, and 0.87 for holes, against 0.92. Without silica, both were about twice as far off as predicting no change. Against internal photoemission, the conduction edges of insulators other than silica lay 0.5 eV too low on silicon, on average, and 0.5 eV too high on germanium. Barriers for holes were 0.7 eV too high on average, and Al₂O₃'s and HfO₂'s on silicon 0.9 to 2.3 eV too high. Nine of the alloy channels weren't compared, SiGe among them. The channel's gap, which the barrier for electrons subtracts, is unchecked, as are the density, the permittivity and the bonds.", "properties": {}}, "caveats": ["By our own rule, a cell is partly crystallised if its cations' strongest Bragg peak is over half a perfect crystal's. Glassy ones have 0.15 to 0.4 of it, and some lie between.", "The hybrid's gaps of these glasses can miss those of real films by about 2 eV either way. Silica's is 9.9 eV against a measured 8.9 (Afanas'ev and Stesmans, 2000)."], "quench_ps": 13.8, "partly_crystallised": false, "gap_ev": {"r2scan": 2.756, "hse06": 3.534, "dielectric_dependent_pbe0": 3.985, "dielectric_dependent_pbe0_with_vibrations": 3.787}, "cations": {"Hf": {"anions_around": 5.769, "median_bond_angstrom": 2.081}, "Nb": {"anions_around": 5.9, "median_bond_angstrom": 2.012}}, "largest_force_left_ev_angstrom": 0.052, "structure_from_learned_potential": {"lattice_angstrom": [[11.658, 0.0, 0.0], [0.0, 11.658, 0.0], [0.0, 0.0, 11.658]], "sites_fractional": [["O", 0.3375, 0.945, 0.9399], ["Hf", 0.1056, 0.5877, 0.1487], ["Nb", 0.291, 0.5997, 0.7945], ["Hf", 0.7155, 0.2876, 0.2884], ["O", 0.4191, 0.5856, 0.8852], ["O", 0.7133, 0.1778, 0.7423], ["O", 0.0648, 0.7692, 0.4894], ["Hf", 0.4278, 0.4382, 0.3329], ["Hf", 0.8365, 0.1867, 0.8676], ["Nb", 0.8871, 0.7169, 0.0557], ["O", 0.5628, 0.3675, 0.2443], ["N", 0.6372, 0.1437, 0.2461], ["Nb", 0.054, 0.3481, 0.6516], ["Nb", 0.2687, 0.2305, 0.8076], ["O", 0.3477, 0.4394, 0.735], ["O", 0.9215, 0.0551, 0.3981], ["O", 0.1636, 0.6188, 0.3018], ["O", 0.3489, 0.3228, 0.464], ["Nb", 0.4903, 0.9069, 0.9506], ["O", 0.2462, 0.7551, 0.8419], ["Nb", 0.2565, 0.9249, 0.7877], ["Hf", 0.026, 0.9321, 0.4733], ["O", 0.327, 0.5354, 0.4447], ["O", 0.5916, 0.4698, 0.0034], ["N", 0.9166, 0.8142, 0.9052], ["O", 0.546, 0.4731, 0.4613], ["O", 0.2804, 0.8172, 0.1851], ["O", 0.2802, 0.2436, 0.9701], ["O", 0.7196, 0.4877, 0.8319], ["Nb", 0.5685, 0.1909, 0.8092], ["N", 0.115, 0.0587, 0.5595], ["O", 0.1446, 0.2019, 0.3634], ["Nb", 0.0358, 0.0478, 0.708], ["N", 0.9252, 0.9413, 0.623], ["O", 0.2804, 0.6258, 0.6348], ["N", 0.8974, 0.1274, 0.0433], ["N", 0.1952, 0.0894, 0.7925], ["Nb", 0.1978, 0.9547, 0.1852], ["O", 0.9917, 0.6772, 0.7228], ["O", 0.3763, 0.0664, 0.4834], ["N", 0.0953, 0.8911, 0.7782], ["O", 0.7501, 0.3574, 0.1237], ["Nb", 0.9447, 0.9721, 0.005], ["O", 0.2686, 0.598, 0.0734], ["O", 0.8729, 0.8742, 0.1146], ["O", 0.4108, 0.185, 0.7417], ["Hf", 0.4181, 0.901, 0.4791], ["O", 0.1014, 0.9716, 0.0514], ["O", 0.5624, 0.969, 0.0858], ["Hf", 0.1976, 0.669, 0.461], ["O", 0.5461, 0.8178, 0.5468], ["N", 0.0646, 0.4274, 0.0778], ["Nb", 0.6511, 0.4174, 0.5626], ["N", 0.9021, 0.3344, 0.9491], ["O", 0.5415, 0.0421, 0.8669], ["O", 0.1324, 0.341, 0.8157], ["O", 0.1458, 0.5641, 0.8555], ["N", 0.1318, 0.4678, 0.5671], ["O", 0.0716, 0.7145, 0.0283], ["Hf", 0.2531, 0.17, 0.4939], ["N", 0.9035, 0.2703, 0.2684], ["O", 0.4959, 0.314, 0.8998], ["O", 0.6762, 0.214, 0.9509], ["O", 0.1109, 0.2068, 0.1293], ["O", 0.7688, 0.7245, 0.721], ["Nb", 0.9599, 0.2684, 0.1074], ["Nb", 0.2787, 0.2247, 0.1335], ["Nb", 0.5093, 0.057, 0.2099], ["Nb", 0.2903, 0.4412, 0.5747], ["N", 0.8968, 0.0202, 0.8439], ["O", 0.3343, 0.9068, 0.6556], ["Hf", 0.7679, 0.4846, 0.9985], ["O", 0.561, 0.5913, 0.6952], ["O", 0.302, 0.7936, 0.4299], ["Hf", 0.6002, 0.7586, 0.6905], ["O", 0.4518, 0.1968, 0.1085], ["Hf", 0.8475, 0.5742, 0.7424], ["O", 0.2184, 0.2722, 0.6344], ["O", 0.7439, 0.6475, 0.052], ["Hf", 0.5784, 0.3076, 0.0639], ["O", 0.7131, 0.3097, 0.4604], ["O", 0.9696, 0.2874, 0.5238], ["Nb", 0.9864, 0.1978, 0.3901], ["N", 0.9167, 0.5734, 0.9249], ["O", 0.1086, 0.9472, 0.3112], ["O", 0.5153, 0.8071, 0.8296], ["O", 0.9712, 0.1999, 0.7361], ["O", 0.4732, 0.7636, 0.0493], ["O", 0.4419, 0.5903, 0.248], ["Nb", 0.3734, 0.6877, 0.1441], ["O", 0.9528, 0.4356, 0.735], ["O", 0.4892, 0.9454, 0.324], ["O", 0.5775, 0.3509, 0.6931], ["Nb", 0.0276, 0.4424, 0.9211], ["Nb", 0.8388, 0.8851, 0.7498], ["Hf", 0.5387, 0.4754, 0.8251], ["N", 0.3071, 0.0728, 0.2043], ["O", 0.7747, 0.5116, 0.5947], ["O", 0.6907, 0.9207, 0.7255], ["O", 0.94, 0.6292, 0.18], ["O", 0.3157, 0.3516, 0.2204], ["Nb", 0.0619, 0.7366, 0.8517]]}, "structure_after_r2scan": {"lattice_angstrom": [[11.463, -0.36, 0.246], [-0.36, 11.676, 0.037], [0.246, 0.037, 11.09]], "sites_fractional": [["O", 0.3504, 0.9405, 0.941], ["Hf", 0.103, 0.5908, 0.1507], ["Nb", 0.3029, 0.633, 0.8188], ["Hf", 0.7076, 0.2771, 0.2994], ["O", 0.4323, 0.587, 0.9179], ["O", 0.7105, 0.1779, 0.7161], ["O", 0.0716, 0.7528, 0.5106], ["Hf", 0.4368, 0.4463, 0.3274], ["Hf", 0.8249, 0.184, 0.8543], ["Nb", 0.8757, 0.7256, 0.0886], ["O", 0.564, 0.3606, 0.2439], ["N", 0.6227, 0.1451, 0.2204], ["Nb", 0.06, 0.3532, 0.6453], ["Nb", 0.276, 0.2549, 0.8281], ["O", 0.3463, 0.4476, 0.7644], ["O", 0.9657, 0.0448, 0.3846], ["O", 0.1665, 0.6008, 0.3062], ["O", 0.3783, 0.3385, 0.4792], ["Nb", 0.5194, 0.8964, 0.911], ["O", 0.2265, 0.7759, 0.8411], ["Nb", 0.2588, 0.9533, 0.8056], ["Hf", 0.0503, 0.916, 0.4751], ["O", 0.3507, 0.5502, 0.4496], ["O", 0.5875, 0.4424, 0.006], ["N", 0.8933, 0.8122, 0.9257], ["O", 0.5756, 0.506, 0.4298], ["O", 0.3083, 0.7901, 0.1553], ["O", 0.2476, 0.2488, 0.0033], ["O", 0.7108, 0.5178, 0.8328], ["Nb", 0.5571, 0.1907, 0.778], ["N", 0.1408, 0.0423, 0.5703], ["O", 0.1984, 0.1947, 0.3675], ["Nb", 0.0333, 0.0462, 0.7133], ["N", 0.9303, 0.9323, 0.6242], ["O", 0.3067, 0.6342, 0.6526], ["N", 0.9052, 0.1339, 0.0316], ["N", 0.1991, 0.1115, 0.8072], ["Nb", 0.2048, 0.9153, 0.1654], ["O", 0.9643, 0.7217, 0.7285], ["O", 0.411, 0.0787, 0.4608], ["N", 0.0772, 0.9165, 0.8274], ["O", 0.762, 0.353, 0.1302], ["Nb", 0.95, 0.9742, 0.9988], ["O", 0.2506, 0.6047, 0.0315], ["O", 0.8785, 0.8845, 0.1364], ["O", 0.4005, 0.1972, 0.7028], ["Hf", 0.4254, 0.9091, 0.482], ["O", 0.1054, 0.9889, 0.0566], ["O", 0.5556, 0.9842, 0.049], ["Hf", 0.2025, 0.66, 0.4676], ["O", 0.5529, 0.829, 0.5502], ["N", 0.0525, 0.426, 0.0834], ["Nb", 0.6451, 0.4418, 0.5551], ["N", 0.8851, 0.3459, 0.9361], ["O", 0.5214, 0.0361, 0.8078], ["O", 0.1295, 0.3508, 0.8245], ["O", 0.134, 0.5858, 0.8343], ["N", 0.1503, 0.4838, 0.5685], ["O", 0.0707, 0.7437, 0.0496], ["Hf", 0.2883, 0.1691, 0.5193], ["N", 0.8881, 0.2578, 0.2839], ["O", 0.4589, 0.2923, 0.8952], ["O", 0.657, 0.2072, 0.9326], ["O", 0.0828, 0.2129, 0.1837], ["O", 0.7558, 0.7243, 0.6837], ["Nb", 0.9336, 0.2781, 0.1101], ["Nb", 0.2597, 0.2112, 0.1701], ["Nb", 0.4951, 0.0398, 0.1984], ["Nb", 0.3079, 0.4541, 0.5882], ["N", 0.8688, 0.0145, 0.8388], ["O", 0.3354, 0.9351, 0.661], ["Hf", 0.7629, 0.4896, 0.0042], ["O", 0.5509, 0.5677, 0.6749], ["O", 0.3027, 0.8001, 0.4388], ["Hf", 0.5809, 0.7388, 0.6867], ["O", 0.428, 0.1837, 0.1147], ["Hf", 0.8473, 0.5827, 0.7283], ["O", 0.2209, 0.2913, 0.6412], ["O", 0.7342, 0.6398, 0.0857], ["Hf", 0.5678, 0.2805, 0.0725], ["O", 0.684, 0.3088, 0.474], ["O", 0.009, 0.2816, 0.5035], ["Nb", 0.0198, 0.1911, 0.3581], ["N", 0.9223, 0.5896, 0.935], ["O", 0.1077, 0.8841, 0.2967], ["O", 0.4446, 0.7723, 0.8033], ["O", 0.9732, 0.2009, 0.7304], ["O", 0.5192, 0.7692, 0.0274], ["O", 0.4436, 0.5799, 0.2082], ["Nb", 0.3965, 0.6701, 0.0892], ["O", 0.9538, 0.4491, 0.7222], ["O", 0.5005, 0.9246, 0.3115], ["O", 0.5788, 0.3545, 0.697], ["Nb", 0.0215, 0.4492, 0.9185], ["Nb", 0.8435, 0.8595, 0.7626], ["Hf", 0.5248, 0.4621, 0.8343], ["N", 0.2988, 0.0418, 0.2108], ["O", 0.7883, 0.5171, 0.5742], ["O", 0.6595, 0.8631, 0.812], ["O", 0.9384, 0.6281, 0.2005], ["O", 0.3196, 0.3497, 0.2267], ["Nb", 0.0541, 0.7387, 0.8715]]}, "run_times": ["r²SCAN and HSE06 on the channel's crystal in our DFT code (8 atoms): 279 s on 16 vCPUs (AMD EPYC).", "melt, quench and vibrations of the glass with PET-MAD, 6 runs (102 atoms): 808 to 2,005 s each on 4 vCPUs (AMD EPYC, Intel Xeon).", "r²SCAN relaxation of the glass in our DFT code, 6 runs (102 atoms): 357 to 1,742 s each on 16 vCPUs (Intel Xeon).", "levels of the glass in our DFT code, once with HSE06 and twice with dielectric-dependent PBE0, 6 runs (102 atoms): 383 to 773 s each on 16 vCPUs (Intel Xeon).", "melt and quench of the insulator on the channel with PET-MAD, 10 runs (238 atoms): 601 to 1,536 s each on 16 vCPUs (AMD EPYC, Intel Xeon).", "r²SCAN relaxation of the stack in our DFT code, 10 runs (238 atoms): 359 to 952 s each on 16 vCPUs (Intel Xeon)."]}